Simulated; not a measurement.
{"formula": "FePd5Ag2", "space_group": "I4/mmm", "property": "magnetic ground state among collinear orders", "method": {"name": "r²SCAN", "program": "dft", "known_error": "On metals of V to Ni other than oxides and halides in our tests, it told rightly whether a magnet has a net moment or is an antiferromagnet in 82 of 96, made strong magnets' net moments 14% too large on average, and gave moments to 13 of 22 that have no magnetic order. Its competing phases and elements may have used any of our builds. Put on one zero, their energies agreed within 0.13 meV per atom in nine of ten, but about one magnetic run in fifty ended in another state."}, "notes": ["The moments are spins alone, and a site's is that within a sphere whose radius is about 0.4 of its atom's shortest bond.", "A label such as Pd1 counts that element's sites, in the structure's order.", "r²SCAN puts the magnetic metals Cr, Fe and Co too low in energy beside many of their compounds, so one that has been made can seem unstable, most of all where that element is among its competing phases.", "Plain r²SCAN's moments in the antiferromagnetic metals that we tested were about right where the measured ones are large, but 1 to 2 μB too high where those are about 2 μB or less. Plain r²SCAN also gives moments, small or large, to many metals that have no magnetic order."], "caution": "Some of these results are doubtful; see the notes after them.", "structure": {"cell": {"a": 3.973, "c": 15.431}, "sites": [["Fe", "2a", 0, 0, 0], ["Pd", "2b", 0, 0, 0.5], ["Pd", "8g", 0, 0.5, 0.1178], ["Ag", "4e", 0, 0, 0.2499]], "relaxed_in": "r²SCAN", "starting_structure": "a calculated one from the Alexandria database"}, "values": {"magnetic_order": "antiferromagnetic", "kind_of_order_is_decided_in_this_method": true, "net_moment_μB_per_formula_unit": 0.0, "site_moments_μB": {"Fe": [3.6, -3.6], "Pd1": [0.24, -0.24], "Pd2": [0.24, -0.24]}, "list_of_orders": [{"order": "the ground state's order (spins opposed in none of the Fe–Fe pairs at 3.97 Å and all at 8.21 Å)", "energy_meV_per_magnetic_atom": -18.3}, {"order": "parallel spins", "energy_meV_per_magnetic_atom": 0}, {"order": "spins opposed in half of the Fe–Fe pairs at 3.97 Å and half at 8.21 Å", "energy_meV_per_magnetic_atom": 61}, {"order": "spins opposed in all of the Fe–Fe pairs at 3.97 Å and half at 8.21 Å", "energy_meV_per_magnetic_atom": 124}]}, "ground_state": {"method": "r²SCAN", "program": "dft", "energy_above_hull_meV_per_atom": 13}, "notes_on_the_results": {"notes": ["By their coarse meshes of k-points, the list's energies can be several meV off.", "Spins are parallel out to 7.95 Å, and opposed in all of the Fe–Fe pairs at 8.21 Å and in none at 8.88 Å. The spins form alternating (001) layers, 7.7 Å apart.", "This is the lowest state found from five collinear starts. The list's distances and energies, per Fe, are from rougher runs with fewer k-points, on the structure relaxed from parallel spins. With the full k-points, and relaxed only where that promised a gain, this state lies 22 meV per Fe below parallel spins. Relaxing this order promised next to no gain, so its structure is the one to which the parallel start relaxed. The list leaves out the state without moments, which lies at +2521."]}}